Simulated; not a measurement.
{"formula": "CuNi2SeS2", "space_group": "Cmc2_1", "property": "altermagnetism and spin splitting", "method": {"name": "r²SCAN", "program": "The DFT code and BoltzTraP2 26.3.1", "known_error": "Its classing of a given order agreed with a second analysis for all 137 antiferromagnets in our tests, and r²SCAN overstated the largest splitting by 40% in the one metal that we set against photoemission (Yang et al., arXiv:2405.12575)."}, "notes": ["In the calculated order, spins are opposed in all of the Ni–Ni pairs at 3.49 Å and in none at 3.60 Å. The real crystal's pattern can be another.", "The remaining notes are on the crystal's structure and ground state.", "Without a U, r²SCAN can turn an insulating sulfide or selenide with moments into a metal, as r²SCAN did GaV₄S₈ in our tests, though most such metals had no gap in HSE06 either.", "r²SCAN can give a metal moments that are too large, or that the real one lacks, and can choose the wrong order."], "values": {"is_altermagnet": true, "largest_spin_moment_within_a_sphere_μB": 0.96, "wave_type": "d", "mean_splitting_in_the_top_1_eV_of_filled_states_eV": 0.02, "mean_splitting_in_the_bottom_1_eV_of_empty_states_eV": 0.013, "largest_splitting_in_those_filled_states_eV": 0.118, "largest_spin_polarisation_of_a_current_percent": null, "is_clearly_below_other_sorts_of_order": false, "best_other_order_less_best_altermagnet_meV_per_magnetic_atom": 1.0}, "structure": {"cell": {"a": 10.837, "b": 6.172, "c": 6.313}, "sites": [["Cu", "4a", 0, 0.1812, 0], ["Ni", "8b", 0.1744, 0.3594, 0.4898], ["Se", "4a", 0, 0.1872, 0.6239], ["S", "8b", 0.1739, 0.3206, 0.1388]], "relaxed_in": "r²SCAN", "starting_structure": "a calculated one from the Alexandria database"}, "ground_state": {"method": "r²SCAN", "program": "dft", "energy_above_hull_meV_per_atom": 80, "magnetic_order": "antiferromagnetic"}, "notes_on_the_results": {"notes": ["It is an altermagnet, of d-wave type. No translation or inversion takes one spin's atoms to the other's, but a twofold screw rotation does. So the two spins' bands are split, with a sign that changes across two surfaces through Γ. Of the orders that were searched, the best that isn't an altermagnet lies within 4 meV per Ni of it, which is too close to rank. An order that alternates from cell to cell is no altermagnet. For each of the 5 distinct ways to double the cell, the one that is most like this order was also run, with no atom moved from this order's own relaxed structure. The lowest of those, which alternates across the (001) planes, lies 11 meV per Ni higher. The energy that is given for the best other order counts the lowest of the doubled cells too.", "The splittings leave out spin–orbit coupling, and are between each band and the same band of the other spin at its k-point. A mean splitting is over a mesh of 1,009 k-points that is skewed to keep off the planes where symmetry allows no splitting. The largest splitting found in the top 1 eV of the filled states is 0.12 eV, between −0.50 and −0.38 eV from the Fermi level, at a point near k = (0.63, 0.15, 0.38). Bands are paired in order of energy, which understates a splitting where they cross. By BoltzTraP2, at 300 K and with one relaxation time for both spins, a current is polarised by 1% at most, which is less than the k-mesh resolves. Here k is in the reciprocal axes of the conventional cell."]}, "run_times": {"this_property": ["r²SCAN single point with band energies (12 atoms, 432 k-points, bands at 504 k-points, spin-polarised): 3.1 min on 16 vCPUs (Intel Xeon).", "BoltzTraP2, band interpolation and Boltzmann transport for one spin (12 atoms, 8 bands, 262 irreducible k-points): 2 s on 16 vCPUs (AMD EPYC).", "r²SCAN single point, 6 runs (spin-polarised): from 30 s (12 atoms, 6×6×6 k-mesh) to 3.0 min (24 atoms, 108 k-points) on 16 vCPUs, summing to 8.5 min.", "Together these used 3.1 vCPU-hours."]}}